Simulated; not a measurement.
{"formula": "DySe", "space_group": "Fm-3m", "property": "surface energy and work function", "of": {"face": "(1 1 0)", "termination": "half a plane of DySe, with DySe at 2.03 Å beneath it as cut"}, "method": {"name": "r²SCAN on a slab", "program": "our DFT code", "known_error": "In our r²SCAN tests, work functions were 0.2 eV too low on average and up to 0.7 (37 faces of 16 crystals), and five elements' mean surface energies within 21% of measurement; compounds' are untested."}, "notes": ["The surface stress is rough: in our test on one face of a metal, it went from 0.8 to 1.9 N/m with the mesh and the thickness.", "The cut leaves half of one plane on each side, and a face that ends in a whole plane can have very different values.", "The cut breaks 17.2 Dy–Se (2.87 Å) bonds per nm², for the two new faces together.", "The slab is bare and stoichiometric. A learned potential (PET-OMat) chose its cut and starting positions, from which r²SCAN relaxed it. A reconstruction may have been missed, and no other thickness was tried.", "The remaining notes are on the crystal's structure and ground state.", "Dy is calculated as trivalent, with its 4f electrons held in the core, so their moment and levels are left out. Its PAW file is pslibrary's, regenerated with an added f projector that was set by agreement with VASP."], "values": {"surface_energy_J_per_m2": 0.84, "work_function_eV": 2.49, "tensile_surface_stress_averaged_over_directions_N_per_m": 1.0, "outer_atoms_move_out_from_slab_middle_A": {"Dy": -0.38, "Se": 0.15}}, "structure": {"cell": {"a": 5.732}, "sites": [["Dy", "4a", 0, 0, 0], ["Se", "4b", 0.5, 0.5, 0.5]], "relaxed_in": "r²SCAN", "starting_structure": "a calculated one from the Materials Project", "slab": {"atoms": 32, "thickness_A": 16.2, "surface_cell": {"a": 5.73, "b": 8.11, "gamma": 90.0}}}, "ground_state": {"method": "r²SCAN", "program": "our DFT code", "energy_above_hull_meV_per_atom": 0, "magnetic_order_without_4f_moments": "none"}, "notes_on_the_results": {"notes": ["Another cut of this face gives 0.98 J/m²."]}, "run_times": {"this_property": ["The learned potential PET-OMat, first guess at the structure, which DFT may not use (2 atoms): 15 s on 4 vCPUs (AMD EPYC).", "The learned potential PET-OMat, screening and relaxations of candidate slabs, 3 runs (at most 112 atoms): from 15 s (1 face) to 48 s (7 faces) on 16 vCPUs, summing to 85 s.", "Our DFT code, r²SCAN relaxation in a fixed cell (10 atoms, 81 k-points, cell with vacuum, 5 steps): 40 s on 4 vCPUs (Intel Xeon Platinum 8223CL).", "Our DFT code, r²SCAN relaxation in a fixed cell, 4 runs (cell with vacuum): from 11 s (10 atoms, 81 k-points, 5 steps) to 79 s (32 atoms, 35 k-points, 6 steps) on 16 vCPUs (AMD EPYC), summing to 2.6 min.", "Our DFT code, r²SCAN single point, 7 runs: from 20 s (10 atoms, 196 k-points, cell with vacuum) to 72 s (4 atoms, 2,240 k-points) on 4 vCPUs, summing to 4.8 min.", "Our DFT code, r²SCAN single point, 3 runs (cell with vacuum): from 31 s (16 atoms, 140 k-points) to 42 s (20 atoms, 112 k-points) on 16 vCPUs (AMD EPYC), summing to 1.9 min.", "Together these used 2.0 vCPU-hours.", "These runs were for 5 cuts of its faces together."]}}